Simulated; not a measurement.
{"formula": "Mg5PdIn2", "space_group": "I4/mmm", "property": "plasma frequency and Fermi velocity", "method": {"name": "r²SCAN", "program": "The DFT code and BoltzTraP2 26.3.1", "known_error": "In our tests on 28 metals, its plasma frequencies missed the measured ones by 13% in the median and were mostly too high, most of all in the magnets Fe and FeSn, at 1.7 and 2.6 times the measured."}, "notes": ["BoltzTraP2 interpolated the bands from 2044 irreducible k-points. The sums over the Fermi surface are at 300 K, without spin–orbit coupling. The plasma frequency is Drude's, unscreened. All electrons are taken to have one mean free path λ, which isn't calculated. Correlations that make electrons heavier are left out."], "values": {"plasma_frequency_eV": 7.12, "rms_fermi_velocity_1e5_m_per_s": 10.7, "resistivity_times_mean_free_path_1e-16_ohm_m2": 10.9, "lowest_plasma_frequency_eV": 6.69, "highest_plasma_frequency_eV": 7.33, "resistivity_times_mean_free_path_along_best_axis_1e-16_ohm_m2": 10.5, "resistivity_times_mean_free_path_along_worst_axis_1e-16_ohm_m2": 11.6}, "structure": {"cell": {"a": 4.343, "c": 17.302}, "sites": [["Mg", "2a", 0, 0, 0], ["Mg", "8g", 0, 0.5, 0.1148], ["Pd", "2b", 0, 0, 0.5], ["In", "4e", 0, 0, 0.2468]], "relaxed_in": "r²SCAN", "starting_structure": "a calculated one from the Alexandria database"}, "ground_state": {"method": "r²SCAN", "program": "dft", "energy_above_hull_meV_per_atom": 77, "magnetic_order": "none"}, "notes_on_the_results": {"notes": ["The plasma frequency is 7.33 eV in the ab plane and 6.69 along c, with a root mean square of 7.12. On their own k-mesh, these sums have 0.35 states per eV and atom at the Fermi level.", "The resistivity times λ is 10.5 × 10⁻¹⁶ Ω m² in the ab plane and 11.6 along c, with a harmonic mean of 10.9."]}, "run_times": {"this_property": ["r²SCAN single point with band energies (8 atoms, 400 k-points, bands at 60 k-points): 13 s on 4 vCPUs (Intel Xeon).", "r²SCAN single point with band energies, 8 runs (8 atoms, 400 k-points): from 8 s (bands at 320 k-points) to 35 s (bands at 2,044 k-points) on 16 vCPUs (AMD EPYC), summing to 1.7 min.", "BoltzTraP2, band interpolation and Boltzmann transport, 5 runs (8 atoms, 7 bands): from 16 s (60 irreducible k-points) to 55 s (2,044 irreducible k-points) on 4 vCPUs (AMD EPYC), summing to 2.2 min.", "Together these used 37 vCPU-minutes."]}}